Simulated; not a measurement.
{"formula": "CsCa2Cl5", "space_group": "Immm", "property": "spin–orbit splittings at the band edges", "method": {"name": "r²SCAN with spin–orbit coupling", "program": "dft", "known_error": "In our tests on 11 semiconductors with no atom heavier than tellurium, r²SCAN's split-off energies were typically 5% under the measured ones (in Carrier and Wei, arXiv:cond-mat/0403409), while its gaps are usually too narrow, and its spin splittings have had only one test against measurement (Sakano et al., arXiv:1205.3005)."}, "notes": ["The bands, and so the gap, were made self-consistent with spin–orbit coupling, with no atom moved.", "The crystal has an inversion, which with time reversal keeps every level twofold, so no band's spins are split.", "Coordinates of k are in the reciprocal axes of the conventional cell.", "The remaining notes are on the crystal's structure and ground state.", "The gap of a halide in r²SCAN+rVV10 is typically 25 to 35% too narrow, by our tests."], "values": {"r²SCAN_gap_without_the_coupling_eV": 5.2, "r²SCAN_gap_with_the_coupling_eV": 5.19, "valence_top_at": "Γ", "conduction_bottom_at": "near k = (0, 0, 0.99)", "valence_spin_splitting_meV": 0, "valence_spin_splitting_coefficient_α_eV_Å": 0, "conduction_spin_splitting_meV": 0, "conduction_spin_splitting_coefficient_α_eV_Å": 0}, "structure": {"cell": {"a": 4.228, "b": 7.028, "c": 14.748}, "sites": [["Cs", "2a", 0, 0, 0], ["Ca", "4j", 0.5, 0, 0.316], ["Cl", "2d", 0.5, 0, 0.5], ["Cl", "8l", 0, 0.2574, 0.3406]], "relaxed_in": "r²SCAN+rVV10", "starting_structure": "a guess, made by putting other elements into a known structure and scaling its cell"}, "ground_state": {"method": "r²SCAN+rVV10", "program": "dft", "energy_above_hull_meV_per_atom": 23, "magnetic_order": "none"}, "notes_on_the_results": {"notes": ["Without the coupling, neither edge is a threefold level that lies clear of the other bands, so no split-off energy is given."]}, "run_times": {"this_property": ["r²SCAN single point, 2 runs (8 atoms): 7 s (48 k-points) and 9 s (200 k-points) on 4 vCPUs (Intel Xeon).", "r²SCAN single point with band energies, 2 runs (8 atoms, 48 k-points): 6 s (bands at 15 k-points) and 11 s (bands at 63 k-points) on 4 vCPUs (Intel Xeon).", "r²SCAN+SOC single point with band energies (8 atoms, 48 k-points, with a search for the band edges over many further k-points): 22 s on 16 vCPUs (Intel Xeon).", "Together these used 8.1 vCPU-minutes."]}}